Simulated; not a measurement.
{"formula": "Pt7InGe2Bi2", "space_group": "I4/mmm", "property": "orbital make-up of the electronic states", "method": {"name": "r²SCAN, with Löwdin's projections of the states", "program": "our DFT code", "known_error": "In our tests on 61 crystals, our DFT code and VASP agreed within 0.05 eV on a centre and 1 point on a share nine times in ten, but another choice of orbitals often changes a share by 10 to 60% of itself, and typically moves a centre by 0.1 eV, or by 0.3 for an early metal's d and 0.7 for a metal's p."}, "notes": ["Our DFT code projects the states on free atoms' orbitals, made orthogonal by Löwdin's method, and our own script averages over energy, so counts and shares are approximate.", "A shell's centre is the mean energy of the middle 80% of its filled states, over all its element's atoms, and its marks are the means around their 10% and 90% points. Its count includes its share of the bonds, so a formally empty shell has one too.", "Energies are from the Fermi level, and states are counted down to −12 eV, or −17 for In 5s, In 5p, Ge 4s, Ge 4p, Bi 6s and Bi 6p. A shell may have gaps between its marks, so its centre is a mean and needn't be a level. Weight in a distant band can pull a mark far out, and the centre too.", "Densities of states are of both spins, and are converged to about 5%, except beside narrow peaks and in dips. Those at the Fermi level are averaged over about 0.1 eV, so beside a steep edge they take in its tail.", "The rest of the states lies in shells that aren't named, such as most elements' outer s, or in no orbital, as between the atoms. Most metals' empty p shells aren't projected on, so their neighbours' counts and shares take in part of that weight.", "These states are calculated without spin–orbit coupling, which would split Bi 6p, In 5p and Pt 5d."], "structure": {"cell": {"a": 3.952, "c": 30.692}, "sites": [["Pt", "2a", 0, 0, 0], ["Pt", "4e", 0, 0, 0.1968], ["Pt", "8g", 0, 0.5, 0.0687], ["In", "2b", 0, 0, 0.5], ["Ge", "4e", 0, 0, 0.1176], ["Bi", "4e", 0, 0, 0.2892]], "relaxed_in": "r²SCAN", "starting_structure": "a calculated one from the Alexandria database"}, "values": {"filled_shells": {"Pt 5d": {"electrons_per_atom": 9.0, "centre_eV": -3.15, "lower_mark_eV": -5.3, "upper_mark_eV": -1.2}, "In 5s": {"electrons_per_atom": 1.1, "centre_eV": -6.6, "lower_mark_eV": -8.6, "upper_mark_eV": -0.6}, "In 5p": {"electrons_per_atom": 2.1, "centre_eV": -4.4, "lower_mark_eV": -7.3, "upper_mark_eV": -0.9}, "Ge 4s": {"electrons_per_atom": 1.5, "centre_eV": -8.62, "lower_mark_eV": -10.3, "upper_mark_eV": -2.3}, "Ge 4p": {"electrons_per_atom": 2.6, "centre_eV": -3.48, "lower_mark_eV": -6.1, "upper_mark_eV": -0.5}, "Bi 6s": {"electrons_per_atom": 1.9, "centre_eV": -11.01, "lower_mark_eV": -12.5, "upper_mark_eV": -4.6}, "Bi 6p": {"electrons_per_atom": 3.0, "centre_eV": -3.47, "lower_mark_eV": -6.1, "upper_mark_eV": -0.6}}, "states_at_the_fermi_level_per_eV_per_atom": 0.51, "mean_states_per_eV_per_atom_in_ranges_from_the_fermi_level": {"−1.5 to 0 eV": 0.72, "−0.3 to 0 eV": 0.56, "0 to 0.3 eV": 0.39, "0 to 1.5 eV": 0.29}, "shares_at_the_fermi_level_percent": {"Pt 5d": 43, "Ge 4p": 18, "Bi 6p": 16, "In 5s": 6, "In 5p": 4, "Ge 4s": 2, "Bi 6s": 2, "the rest": 10}, "states_at_the_fermi_level_per_eV_per_atom_of_its_element": {"Pt 5d": 0.38, "In 5s": 0.35, "In 5p": 0.22, "Ge 4s": 0.052, "Ge 4p": 0.56, "Bi 6s": 0.05, "Bi 6p": 0.5}}, "ground_state": {"method": "r²SCAN", "program": "our DFT code", "energy_above_hull_meV_per_atom": 60, "magnetic_order": "none"}, "notes_on_the_results": {"notes": ["Within 1.5 eV of the Fermi level the density of states, per eV and atom and averaged over about 0.1 eV, is highest (1.02) at −1.15 eV. Within 1.5 eV of the Fermi level it is lowest (0.20) at +0.80 eV."]}, "run_times": {"this_property": ["Our DFT code, r²SCAN single point with density of states (12 atoms, 9×9×9 k-mesh, 17×17×17 k-mesh for the density of states): 62 s on 16 vCPUs (AMD EPYC)."]}}